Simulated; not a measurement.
{"formula": "VCrGeC", "space_group": "P-3m1", "property": "electric field gradients and quadrupole couplings", "method": {"name": "r²SCAN", "program": "dft", "known_error": "In our tests on 74 crystals, none a known magnet or with a U, 83 quadrupole couplings lay typically 10% from the measured ones, but small ones can be far off, and in four salts with nearly degenerate d orbitals Fe's Mössbauer splittings were mostly 1.6 to 3 times too large."}, "notes": ["The gradients are for atoms at rest. Vzz is the tensor's principal value of largest size. A coupling is the size of eQVzz/h, for the isotope's tabulated quadrupole moment Q (Stone, IAEA, INDC(NDS)-0833, 2021). A site's number counts its element's sites in the structure's order.", "The gradients are those of the magnetic state, whose order, uneven filling of the orbitals or slight distortion can give a site a gradient or an asymmetry that the structure's symmetry forbids. Where it makes a site's atoms differ, the largest is given. An NQR line leaves out the hyperfine field of that order, which would split it.", "The remaining notes are on the crystal's structure and ground state.", "r²SCAN puts the magnetic metals Cr, Fe and Co too low in energy beside many of their compounds, so one that has been made can seem unstable, most of all where that element is among its competing phases.", "r²SCAN can give a metal moments that are too large, or that the real one lacks, and can choose the wrong order."], "caution": "Some of these results are doubtful; see the notes after them.", "values": {"sites": {"V": {"Vzz_1e21_V_per_m2": -1.28, "asymmetry": 0.0, "Vzz_axis": "along c", "isotope": "51V", "quadrupole_coupling_size_MHz": 1.6, "highest_NQR_line_MHz": 0.344}, "Cr": {"Vzz_1e21_V_per_m2": 0.26, "asymmetry": 0.0, "isotope": "53Cr", "quadrupole_coupling_size_MHz": 0.943, "highest_NQR_line_MHz": 0.471}, "Ge": {"Vzz_1e21_V_per_m2": -18.6, "asymmetry": 0.0, "isotope": "73Ge", "quadrupole_coupling_size_MHz": 88.2, "highest_NQR_line_MHz": 14.7}, "C1": {"Vzz_1e21_V_per_m2": 0.1, "asymmetry": 0.0}, "C2": {"Vzz_1e21_V_per_m2": 0.24, "asymmetry": 0.0}}}, "structure": {"cell": {"a": 2.999, "c": 12.213}, "sites": [["V", "2d", "1/3", "2/3", 0.0876], ["Cr", "2d", "1/3", "2/3", 0.4155], ["Ge", "2d", "1/3", "2/3", 0.7507], ["C", "1a", 0, 0, 0], ["C", "1b", 0, 0, 0.5]], "relaxed_in": "r²SCAN", "starting_structure": "a calculated one from the Materials Project"}, "ground_state": {"method": "r²SCAN", "program": "dft", "energy_above_hull_meV_per_atom": 18, "magnetic_order": "antiferromagnetic"}, "notes_on_the_results": {"notes": ["By Löwdin's projections, V's d orbitals hold 3.93 electrons, and dxy + dx²−y² − (dxz + dyz)/2 − dz² is −0.11, with z along the axis of Vzz. These counts move charge from anions to cations, so they compare only between sites with like neighbours, and to about 0.03 electron. A positive imbalance makes Vzz more positive, but uneven p orbitals, which aren't counted, often outweigh it.", "At Cr, Ge, C1 and C2, a coarser mesh of k-points may change the gradient by up to a quarter, or by 0.04 × 10²¹ V/m² where it is small."]}, "run_times": {"this_property": ["r²SCAN single point with electric field gradients, 2 runs (16 atoms, spin-polarised): 35 s (576 k-points) and 36 s (1,089 k-points) on 16 vCPUs (AMD EPYC).", "r²SCAN single point (16 atoms, 578 k-points, spin-polarised): 25 s on 16 vCPUs (AMD EPYC).", "Together these used 26 vCPU-minutes."]}}